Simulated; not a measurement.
{"material": "amorphous Ta₂O₅ on InP", "family": "amorphous insulators on silicon, germanium and other cubic channels", "design": {"channel": "InP", "host": "Ta", "guest": "Ta", "share": 0.1, "nitrogen": 0}, "what": "one periodic stack of amorphous Ta₂O₅ and InP(001), with two interfaces", "formula": "In48Ta38O107P40", "method": "A stack is periodic, with two abrupt interfaces on InP(001), and has no native oxide, interlayer, hydrogen or fixed charge. Both of the channel's faces end in In. The insulator has just enough extra anions to take the electrons of the faces' cut bonds. The insulator was melted and quenched between the faces by the learned potential PET-MAD, with every mass set to 25 u, under restraints that keep the channel whole, its back bonds free of anions, the anions apart and the film unpolarised. Then r²SCAN relaxed it for up to about eight steps at one k-point, with the channel's inner planes held, and lined up the two sides by the potentials at their atoms. The insulator's edges are medians over 6 cells of the glass alone, which PET-MAD quenched and r²SCAN relaxed. They are from PBE0 with 1/ε∞ of exact exchange, in one snapshot of PET-MAD's zero-point and 300 K vibrations. The channel's edges are HSE06's at r²SCAN's lattice, with the valence edge raised as spin–orbit coupling raises r²SCAN's. The code is our DFT code, but for the channel's lattice and spin–orbit shift and the glass's ε∞, which are VASP's.", "check_against_measurements": {"summary": "This method failed its check, against internal photoemission from one group on 12 channels and photoemission from seven groups on silicon. Between channels, a change in the insulator's conduction edge over the channel's valence edge was 0.68 eV off (root mean square), where 0.5 was allowed and predicting no change gives 0.70. A change of insulator was 0.69 eV off for electrons, against 0.64, and 0.87 for holes, against 0.92. Without silica, both were about twice as far off as predicting no change. Against internal photoemission, the conduction edges of insulators other than silica lay 0.5 eV too low on silicon, on average, and 0.5 eV too high on germanium. Barriers for holes were 0.7 eV too high on average, and Al₂O₃'s and HfO₂'s on silicon 0.9 to 2.3 eV too high. Nine of the alloy channels weren't compared, SiGe among them. The channel's gap, which the barrier for electrons subtracts, is unchecked, as are the density, the permittivity and the bonds.", "properties": {}}, "caveats": ["The potential feels no long-range field, and it sets where the ions near the interface end up, and so the interface's dipole. Melting eight pairs again in r²SCAN moved their mean barriers by up to 0.7 eV, and the standard errors leave that out.", "A stack has a gap if r²SCAN gives it over 0.3 eV at its one k-point. The others are averaged in, and the mean is unsound if they are the majority.", "By our own rule, a cell is partly crystallised if its cations' strongest Bragg peak is over half a perfect crystal's. Glassy ones have 0.15 to 0.4 of it, and some lie between.", "The hybrid's gaps of these glasses can miss those of real films by about 2 eV either way. Silica's is 9.9 eV against a measured 8.9 (Afanas'ev and Stesmans, 2000)."], "this_stack": {"electron_barrier_ev": 2.142, "hole_barrier_ev": 2.208, "r2scan_gap_at_one_k_point_ev": 1.75}, "mean_of_all_stacks": {"electron_barrier_ev": 1.889, "hole_barrier_ev": 2.46, "percent_with_a_gap": 100.0}, "partly_crystallised": false, "strongest_bragg_peak_of_the_cations": 0.227, "mean_atom_of_the_channel_faces": {"bonds_to_insulator_anions": 2.375, "bonds_to_insulator_cations": 0.062, "bonds_along_the_face": 0.0, "share_with_under_four_bonds": 0.0}, "largest_force_left_ev_angstrom": 0.754, "quench_ps": 13.8, "structure_from_learned_potential": {"lattice_angstrom": [[11.81, 0.0, 0.0], [0.0, 11.81, 0.0], [0.0, 0.0, 34.134]], "sites_fractional": [["In", 0.9993, 0.0148, 0.4306], ["In", 0.2777, 0.2831, 0.4391], ["In", 0.003, 0.4949, 0.4255], ["In", 0.2463, 0.7454, 0.4283], ["In", 0.4808, 0.9849, 0.4326], ["In", 0.7796, 0.3038, 0.4334], ["In", 0.4808, 0.4991, 0.4266], ["In", 0.7157, 0.7197, 0.4257], ["P", 0.1337, 0.3638, 0.3887], ["P", 0.3695, 0.1273, 0.3932], ["P", 0.1197, 0.8812, 0.3903], ["P", 0.3668, 0.6278, 0.3824], ["P", 0.6264, 0.3801, 0.3886], ["P", 0.8654, 0.1352, 0.3917], ["P", 0.6212, 0.8788, 0.3882], ["P", 0.8697, 0.6219, 0.3868], ["In", 0.001, 0.2476, 0.3464], ["In", 0.2518, 0.0048, 0.3466], ["In", 0.9965, 0.7506, 0.3461], ["In", 0.2445, 0.4943, 0.3444], ["In", 0.5, 0.247, 0.348], ["In", 0.7506, 0.0019, 0.3463], ["In", 0.4999, 0.7518, 0.3445], ["In", 0.7478, 0.4978, 0.3438], ["P", 0.125, 0.125, 0.3027], ["P", 0.375, 0.375, 0.3027], ["P", 0.125, 0.625, 0.3027], ["P", 0.375, 0.875, 0.3027], ["P", 0.625, 0.125, 0.3027], ["P", 0.875, 0.375, 0.3027], ["P", 0.625, 0.625, 0.3027], ["P", 0.875, 0.875, 0.3027], ["In", 0.0, 0.0, 0.2595], ["In", 0.25, 0.25, 0.2595], ["In", 0.0, 0.5, 0.2595], ["In", 0.25, 0.75, 0.2595], ["In", 0.5, 0.0, 0.2595], ["In", 0.75, 0.25, 0.2595], ["In", 0.5, 0.5, 0.2595], ["In", 0.75, 0.75, 0.2595], ["P", 0.125, 0.375, 0.2162], ["P", 0.375, 0.125, 0.2162], ["P", 0.125, 0.875, 0.2162], ["P", 0.375, 0.625, 0.2162], ["P", 0.625, 0.375, 0.2162], ["P", 0.875, 0.125, 0.2162], ["P", 0.625, 0.875, 0.2162], ["P", 0.875, 0.625, 0.2162], ["In", 0.0, 0.25, 0.173], ["In", 0.25, 0.0, 0.173], ["In", 0.0, 0.75, 0.173], ["In", 0.25, 0.5, 0.173], ["In", 0.5, 0.25, 0.173], ["In", 0.75, 0.0, 0.173], ["In", 0.5, 0.75, 0.173], ["In", 0.75, 0.5, 0.173], ["P", 0.125, 0.125, 0.1297], ["P", 0.375, 0.375, 0.1297], ["P", 0.125, 0.625, 0.1297], ["P", 0.375, 0.875, 0.1297], ["P", 0.625, 0.125, 0.1297], ["P", 0.875, 0.375, 0.1297], ["P", 0.625, 0.625, 0.1297], ["P", 0.875, 0.875, 0.1297], ["In", 0.005, 0.9988, 0.0852], ["In", 0.2551, 0.2466, 0.085], ["In", 0.0007, 0.4986, 0.0849], ["In", 0.2577, 0.7391, 0.086], ["In", 0.5056, 0.995, 0.0881], ["In", 0.7599, 0.249, 0.0863], ["In", 0.502, 0.4943, 0.0849], ["In", 0.7519, 0.7486, 0.0885], ["P", 0.1316, 0.3735, 0.0397], ["P", 0.3831, 0.1119, 0.0436], ["P", 0.1413, 0.8722, 0.0448], ["P", 0.3713, 0.611, 0.038], ["P", 0.6414, 0.3782, 0.0438], ["P", 0.8866, 0.1304, 0.0406], ["P", 0.6323, 0.8744, 0.0447], ["P", 0.8849, 0.641, 0.0462], ["In", 0.0511, 0.2115, 0.9969], ["In", 0.2846, 0.9604, 0.9988], ["In", 0.9986, 0.7884, 0.9979], ["In", 0.2194, 0.5137, 0.9891], ["In", 0.5295, 0.2227, 0.0072], ["In", 0.7596, 0.9968, 0.0012], ["In", 0.5115, 0.7396, 0.0039], ["In", 0.7479, 0.5325, 0.0028], ["O", 0.309, 0.4435, 0.9388], ["O", 0.6435, 0.2083, 0.7345], ["O", 0.815, 0.7419, 0.5457], ["O", 0.2368, 0.6621, 0.5521], ["O", 0.421, 0.7671, 0.6076], ["O", 0.0311, 0.6436, 0.5151], ["Ta", 0.0181, 0.3925, 0.5804], ["Ta", 0.2925, 0.8172, 0.6409], ["Ta", 0.8991, 0.234, 0.8891], ["O", 0.1533, 0.7304, 0.8567], ["O", 0.5445, 0.4389, 0.8969], ["O", 0.9897, 0.929, 0.8687], ["O", 0.0846, 0.0612, 0.5741], ["Ta", 0.4664, 0.7243, 0.4889], ["O", 0.7135, 0.0433, 0.8733], ["O", 0.0793, 0.6353, 0.9813], ["O", 0.5362, 0.066, 0.4837], ["Ta", 0.3043, 0.6429, 0.8548], ["O", 0.8867, 0.1591, 0.8435], ["Ta", 0.1689, 0.3887, 0.9003], ["O", 0.6364, 0.1115, 0.9754], ["O", 0.762, 0.3628, 0.7076], ["Ta", 0.0123, 0.9359, 0.5956], ["O", 0.2882, 0.3334, 0.6379], ["O", 0.7494, 0.9193, 0.9424], ["Ta", 0.2401, 0.1392, 0.9295], ["O", 0.6438, 0.4971, 0.8219], ["O", 0.9893, 0.749, 0.8118], ["O", 0.9763, 0.2552, 0.7293], ["O", 0.3606, 0.7275, 0.8959], ["O", 0.1084, 0.8157, 0.7418], ["O", 0.4329, 0.5553, 0.8388], ["O", 0.9683, 0.6172, 0.8907], ["O", 0.9034, 0.8738, 0.713], ["O", 0.5187, 0.0004, 0.9162], ["O", 0.4196, 0.134, 0.6644], ["Ta", 0.9563, 0.6875, 0.5612], ["O", 0.3783, 0.1086, 0.8064], ["Ta", 0.2474, 0.4956, 0.6464], ["O", 0.1653, 0.0873, 0.9783], ["O", 0.6047, 0.822, 0.4923], ["O", 0.4222, 0.8872, 0.6697], ["Ta", 0.3884, 0.6528, 0.5724], ["O", 0.0074, 0.0706, 0.4865], ["Ta", 0.4903, 0.4628, 0.7965], ["O", 0.2936, 0.9792, 0.9351], ["O", 0.334, 0.4517, 0.6961], ["O", 0.4063, 0.3775, 0.4573], ["O", 0.1836, 0.9143, 0.8058], ["O", 0.5046, 0.6295, 0.5362], ["Ta", 0.4974, 0.1612, 0.775], ["O", 0.6126, 0.0384, 0.64], ["O", 0.7235, 0.6137, 0.8959], ["O", 0.2151, 0.5089, 0.8665], ["O", 0.8208, 0.8022, 0.4669], ["O", 0.5688, 0.7934, 0.9124], ["Ta", 0.7462, 0.85, 0.5113], ["O", 0.2031, 0.8978, 0.6777], ["O", 0.572, 0.4802, 0.7473], ["Ta", 0.1419, 0.7579, 0.7923], ["Ta", 0.1791, 0.593, 0.4999], ["O", 0.3759, 0.1956, 0.9512], ["Ta", 0.2142, 0.4897, 0.7389], ["O", 0.0301, 0.8259, 0.9289], ["O", 0.2512, 0.6697, 0.6508], ["O", 0.8658, 0.989, 0.5812], ["Ta", 0.6382, 0.1121, 0.9167], ["O", 0.2049, 0.2085, 0.4866], ["O", 0.6645, 0.1295, 0.5653], ["Ta", 0.6825, 0.4763, 0.8735], ["Ta", 0.8225, 0.219, 0.7251], ["O", 0.3505, 0.4845, 0.7711], ["Ta", 0.7139, 0.7532, 0.9271], ["Ta", 0.0631, 0.9217, 0.7036], ["O", 0.0067, 0.9617, 0.6506], ["O", 0.1447, 0.367, 0.7617], ["O", 0.6495, 0.6649, 0.9734], ["O", 0.6136, 0.0886, 0.8009], ["Ta", 0.4355, 0.3398, 0.9242], ["O", 0.5247, 0.3468, 0.6671], ["O", 0.1676, 0.4513, 0.5146], ["Ta", 0.1094, 0.1367, 0.5209], ["O", 0.2249, 0.0074, 0.5209], ["Ta", 0.2558, 0.0318, 0.8319], ["Ta", 0.9636, 0.5794, 0.9439], ["Ta", 0.7664, 0.0598, 0.8191], ["O", 0.3707, 0.5332, 0.6073], ["O", 0.1381, 0.5073, 0.689], ["Ta", 0.4164, 0.8815, 0.913], ["O", 0.8972, 0.4014, 0.4578], ["O", 0.807, 0.9263, 0.8041], ["O", 0.0508, 0.8446, 0.5462], ["O", 0.7704, 0.8874, 0.6379], ["O", 0.1627, 0.1455, 0.7958], ["O", 0.7067, 0.2464, 0.4853], ["O", 0.2131, 0.8711, 0.5965], ["O", 0.4654, 0.051, 0.7352], ["O", 0.1904, 0.0918, 0.8775], ["O", 0.0325, 0.328, 0.8796], ["O", 0.8353, 0.8058, 0.8906], ["O", 0.6512, 0.8961, 0.5627], ["O", 0.8599, 0.4693, 0.9594], ["O", 0.2929, 0.2826, 0.8911], ["O", 0.4518, 0.282, 0.734], ["Ta", 0.708, 0.9963, 0.5968], ["O", 0.5407, 0.223, 0.8998], ["O", 0.77, 0.2124, 0.9222], ["O", 0.9847, 0.7663, 0.608], ["O", 0.9438, 0.3253, 0.6172], ["O", 0.355, 0.9381, 0.8626], ["O", 0.1871, 0.7916, 0.4855], ["O", 0.0442, 0.2684, 0.5444], ["O", 0.1369, 0.5976, 0.4446], ["O", 0.1336, 0.2605, 0.9421], ["O", 0.8196, 0.1507, 0.773], ["O", 0.3791, 0.8088, 0.5306], ["O", 0.9335, 0.5331, 0.5736], ["Ta", 0.6002, 0.3552, 0.7143], ["O", 0.4055, 0.8414, 0.9708], ["O", 0.8199, 0.1028, 0.6865], ["Ta", 0.218, 0.8573, 0.5335], ["O", 0.5056, 0.3616, 0.9708], ["O", 0.5007, 0.3098, 0.8065], ["Ta", 0.9956, 0.7698, 0.8673], ["O", 0.8628, 0.7015, 0.9593], ["O", 0.9544, 0.1008, 0.9186], ["O", 0.244, 0.2198, 0.7123], ["O", 0.0945, 0.4727, 0.9401], ["O", 0.801, 0.3739, 0.8743], ["O", 0.149, 0.6105, 0.7656], ["Ta", 0.7865, 0.9457, 0.6871], ["Ta", 0.3701, 0.2794, 0.6805], ["O", 0.772, 0.009, 0.5012], ["O", 0.6443, 0.936, 0.709], ["O", 0.0764, 0.058, 0.7272], ["O", 0.9286, 0.9453, 0.9804], ["Ta", 0.917, 0.9402, 0.9219], ["O", 0.3003, 0.716, 0.8057], ["O", 0.5722, 0.6376, 0.453], ["Ta", 0.5075, 0.0088, 0.6835], ["Ta", 0.1251, 0.2075, 0.7483], ["Ta", 0.6608, 0.1195, 0.5098], ["O", 0.4049, 0.8323, 0.4503], ["O", 0.1385, 0.4652, 0.6073], ["O", 0.3416, 0.6254, 0.479]]}, "structure_after_r2scan": {"lattice_angstrom": [[11.81, 0.0, 0.0], [0.0, 11.81, 0.0], [0.0, 0.0, 34.134]], "sites_fractional": [["In", 0.9642, 0.9778, 0.4377], ["In", 0.2699, 0.2674, 0.4371], ["In", 0.004, 0.4925, 0.4285], ["In", 0.2471, 0.7456, 0.4309], ["In", 0.478, 0.9811, 0.4319], ["In", 0.7783, 0.2989, 0.4339], ["In", 0.4753, 0.4894, 0.4285], ["In", 0.7156, 0.7292, 0.4311], ["P", 0.1301, 0.3639, 0.3887], ["P", 0.369, 0.1225, 0.3911], ["P", 0.1144, 0.879, 0.3936], ["P", 0.3667, 0.6262, 0.3847], ["P", 0.6245, 0.3784, 0.3892], ["P", 0.8667, 0.1275, 0.3947], ["P", 0.6223, 0.8782, 0.3888], ["P", 0.869, 0.626, 0.3916], ["In", 0.9978, 0.2431, 0.3477], ["In", 0.2448, 0.9991, 0.3472], ["In", 0.9975, 0.7502, 0.3474], ["In", 0.2445, 0.4948, 0.3451], ["In", 0.5, 0.2464, 0.3475], ["In", 0.7514, 0.0036, 0.3468], ["In", 0.499, 0.7496, 0.3453], ["In", 0.7488, 0.5004, 0.3458], ["P", 0.125, 0.125, 0.3027], ["P", 0.375, 0.375, 0.3027], ["P", 0.125, 0.625, 0.3027], ["P", 0.375, 0.875, 0.3027], ["P", 0.625, 0.125, 0.3027], ["P", 0.875, 0.375, 0.3027], ["P", 0.625, 0.625, 0.3027], ["P", 0.875, 0.875, 0.3027], ["In", 0.0, 0.0, 0.2595], ["In", 0.25, 0.25, 0.2595], ["In", 0.0, 0.5, 0.2595], ["In", 0.25, 0.75, 0.2595], ["In", 0.5, 0.0, 0.2595], ["In", 0.75, 0.25, 0.2595], ["In", 0.5, 0.5, 0.2595], ["In", 0.75, 0.75, 0.2595], ["P", 0.125, 0.375, 0.2162], ["P", 0.375, 0.125, 0.2162], ["P", 0.125, 0.875, 0.2162], ["P", 0.375, 0.625, 0.2162], ["P", 0.625, 0.375, 0.2162], ["P", 0.875, 0.125, 0.2162], ["P", 0.625, 0.875, 0.2162], ["P", 0.875, 0.625, 0.2162], ["In", 0.0, 0.25, 0.173], ["In", 0.25, 0.0, 0.173], ["In", 0.0, 0.75, 0.173], ["In", 0.25, 0.5, 0.173], ["In", 0.5, 0.25, 0.173], ["In", 0.75, 0.0, 0.173], ["In", 0.5, 0.75, 0.173], ["In", 0.75, 0.5, 0.173], ["P", 0.125, 0.125, 0.1297], ["P", 0.375, 0.375, 0.1297], ["P", 0.125, 0.625, 0.1297], ["P", 0.375, 0.875, 0.1297], ["P", 0.625, 0.125, 0.1297], ["P", 0.875, 0.375, 0.1297], ["P", 0.625, 0.625, 0.1297], ["P", 0.875, 0.875, 0.1297], ["In", 0.0029, 0.0006, 0.0859], ["In", 0.2508, 0.2517, 0.0848], ["In", 0.9997, 0.4996, 0.0855], ["In", 0.2543, 0.7416, 0.0859], ["In", 0.5018, 0.9986, 0.0886], ["In", 0.7581, 0.2495, 0.0867], ["In", 0.4987, 0.4966, 0.085], ["In", 0.7506, 0.7494, 0.0889], ["P", 0.1271, 0.3789, 0.0387], ["P", 0.3781, 0.1153, 0.0441], ["P", 0.134, 0.8741, 0.0444], ["P", 0.3645, 0.6111, 0.0377], ["P", 0.6399, 0.3801, 0.0441], ["P", 0.8837, 0.1307, 0.0401], ["P", 0.6292, 0.8771, 0.046], ["P", 0.884, 0.6423, 0.0461], ["In", 0.0443, 0.2169, 0.9973], ["In", 0.2781, 0.9675, 0.9998], ["In", 0.9856, 0.7937, 0.9989], ["In", 0.2074, 0.5246, 0.9875], ["In", 0.524, 0.2285, 0.0086], ["In", 0.7553, 0.9981, 0.002], ["In", 0.505, 0.744, 0.0066], ["In", 0.7446, 0.5335, 0.0044], ["O", 0.2932, 0.4451, 0.9388], ["O", 0.6715, 0.2347, 0.7618], ["O", 0.8226, 0.7369, 0.5365], ["O", 0.2466, 0.6603, 0.5532], ["O", 0.4579, 0.7523, 0.6175], ["O", 0.0412, 0.6554, 0.5139], ["Ta", 0.0368, 0.3884, 0.5762], ["Ta", 0.3236, 0.8023, 0.6477], ["Ta", 0.8802, 0.2456, 0.8828], ["O", 0.1298, 0.7302, 0.8539], ["O", 0.5329, 0.4392, 0.9002], ["O", 0.9183, 0.9453, 0.8509], ["O", 0.0484, 0.0446, 0.5755], ["Ta", 0.4785, 0.7172, 0.4902], ["O", 0.7392, 0.026, 0.8841], ["O", 0.0734, 0.6522, 0.9745], ["O", 0.5085, 0.0728, 0.4832], ["Ta", 0.2834, 0.6465, 0.8576], ["O", 0.856, 0.1823, 0.8366], ["Ta", 0.1539, 0.3883, 0.9004], ["O", 0.6285, 0.1155, 0.9747], ["O", 0.7748, 0.3409, 0.7135], ["Ta", 0.9659, 0.9286, 0.596], ["O", 0.3222, 0.3261, 0.6401], ["O", 0.7295, 0.9155, 0.9466], ["Ta", 0.2289, 0.1394, 0.9297], ["O", 0.6249, 0.52, 0.8264], ["O", 0.9812, 0.7662, 0.8058], ["O", 0.9736, 0.2442, 0.7511], ["O", 0.3385, 0.7291, 0.8995], ["O", 0.1338, 0.8319, 0.7405], ["O", 0.4082, 0.5506, 0.8432], ["O", 0.9495, 0.6291, 0.8866], ["O", 0.9237, 0.878, 0.7138], ["O", 0.5155, 0.9977, 0.9129], ["O", 0.4418, 0.1273, 0.6744], ["Ta", 0.9563, 0.6845, 0.5594], ["O", 0.3897, 0.0981, 0.8084], ["Ta", 0.267, 0.4816, 0.6463], ["O", 0.1551, 0.0895, 0.9788], ["O", 0.6365, 0.8066, 0.4872], ["O", 0.4273, 0.8752, 0.6863], ["Ta", 0.4032, 0.667, 0.5751], ["O", 0.9971, 0.0451, 0.4922], ["Ta", 0.4812, 0.4683, 0.8012], ["O", 0.2868, 0.9812, 0.936], ["O", 0.3443, 0.4471, 0.6985], ["O", 0.3835, 0.3767, 0.4585], ["O", 0.1768, 0.9199, 0.8078], ["O", 0.518, 0.6322, 0.54], ["Ta", 0.5223, 0.1588, 0.7866], ["O", 0.5812, 0.0001, 0.6346], ["O", 0.7127, 0.6138, 0.9009], ["O", 0.1928, 0.5125, 0.8677], ["O", 0.8497, 0.8539, 0.4651], ["O", 0.553, 0.7858, 0.9162], ["Ta", 0.7636, 0.8715, 0.5113], ["O", 0.2046, 0.8983, 0.6692], ["O", 0.5788, 0.4829, 0.7536], ["Ta", 0.1379, 0.763, 0.7919], ["Ta", 0.1858, 0.5892, 0.5032], ["O", 0.3624, 0.196, 0.952], ["Ta", 0.2164, 0.4963, 0.7379], ["O", 0.0177, 0.862, 0.9081], ["O", 0.278, 0.6597, 0.6595], ["O", 0.835, 0.9639, 0.562], ["Ta", 0.6307, 0.1147, 0.918], ["O", 0.1914, 0.1774, 0.4808], ["O", 0.646, 0.1293, 0.5645], ["Ta", 0.6681, 0.4832, 0.8764], ["Ta", 0.8265, 0.1995, 0.7406], ["O", 0.352, 0.4973, 0.7705], ["Ta", 0.7018, 0.7554, 0.9304], ["Ta", 0.0813, 0.9286, 0.7015], ["O", 0.9899, 0.9675, 0.6515], ["O", 0.149, 0.3738, 0.7613], ["O", 0.6485, 0.6707, 0.9776], ["O", 0.6262, 0.0949, 0.8199], ["Ta", 0.421, 0.3405, 0.9257], ["O", 0.5454, 0.3467, 0.6761], ["O", 0.148, 0.455, 0.5235], ["Ta", 0.1074, 0.1166, 0.5212], ["O", 0.2276, 0.0025, 0.5321], ["Ta", 0.2602, 0.0287, 0.8335], ["Ta", 0.9526, 0.5861, 0.9397], ["Ta", 0.7772, 0.0083, 0.8243], ["O", 0.3725, 0.5372, 0.606], ["O", 0.1486, 0.5016, 0.6871], ["Ta", 0.4099, 0.8801, 0.9153], ["O", 0.8962, 0.3954, 0.4592], ["O", 0.7297, 0.8769, 0.8094], ["O", 0.064, 0.8324, 0.5579], ["O", 0.7921, 0.9283, 0.6301], ["O", 0.1774, 0.1515, 0.7976], ["O", 0.6793, 0.2608, 0.4834], ["O", 0.2668, 0.8377, 0.598], ["O", 0.5243, 0.0507, 0.7428], ["O", 0.1863, 0.0883, 0.8772], ["O", 0.0213, 0.3305, 0.8766], ["O", 0.8137, 0.8061, 0.8902], ["O", 0.6303, 0.8897, 0.5564], ["O", 0.8464, 0.4815, 0.9573], ["O", 0.2805, 0.2841, 0.8915], ["O", 0.4774, 0.2697, 0.7396], ["Ta", 0.6791, 0.9918, 0.5913], ["O", 0.5278, 0.2226, 0.902], ["O", 0.7556, 0.2221, 0.9193], ["O", 0.9442, 0.7636, 0.6082], ["O", 0.9446, 0.3222, 0.6082], ["O", 0.3505, 0.931, 0.8639], ["O", 0.2001, 0.7915, 0.4898], ["O", 0.0648, 0.2543, 0.5446], ["O", 0.1466, 0.5894, 0.4482], ["O", 0.1197, 0.2609, 0.9416], ["O", 0.8203, 0.0679, 0.7716], ["O", 0.3938, 0.8052, 0.5343], ["O", 0.95, 0.531, 0.571], ["Ta", 0.6184, 0.3567, 0.7245], ["O", 0.4018, 0.8493, 0.9734], ["O", 0.8304, 0.1176, 0.6923], ["Ta", 0.2283, 0.8477, 0.5396], ["O", 0.4837, 0.365, 0.9735], ["O", 0.4915, 0.3159, 0.8128], ["Ta", 0.9678, 0.78, 0.8627], ["O", 0.8636, 0.7137, 0.9578], ["O", 0.9403, 0.1086, 0.911], ["O", 0.2607, 0.2274, 0.7165], ["O", 0.0769, 0.4744, 0.9399], ["O", 0.7917, 0.3884, 0.8724], ["O", 0.1456, 0.6187, 0.7631], ["Ta", 0.8238, 0.9608, 0.6833], ["Ta", 0.3928, 0.2774, 0.6868], ["O", 0.7412, 0.0302, 0.4943], ["O", 0.6771, 0.9342, 0.7005], ["O", 0.0963, 0.07, 0.7226], ["O", 0.9218, 0.9462, 0.9718], ["Ta", 0.8834, 0.9585, 0.9152], ["O", 0.2921, 0.7202, 0.8088], ["O", 0.5729, 0.6271, 0.454], ["Ta", 0.5247, 0.9958, 0.6901], ["Ta", 0.1358, 0.2112, 0.7516], ["Ta", 0.6322, 0.1339, 0.5077], ["O", 0.4145, 0.8268, 0.4537], ["O", 0.1524, 0.4427, 0.6102], ["O", 0.3528, 0.62, 0.4833]]}, "definitions": "The barrier for holes is the channel's valence edge less the insulator's, and that for electrons is the insulator's conduction edge less the channel's. By our own rule, the glass's valence edge passes over one filled level for every 20 anions, which in oxides usually puts it 0.2 to 0.7 eV under the highest, and with nitrogen can put it further. Its conduction edge passes over up to as many empty levels that are spread over fewer than ten atoms.", "run_times": ["r²SCAN and HSE06 on the channel's crystal in our DFT code (8 atoms): 28 s on 16 vCPUs (AMD EPYC).", "melt, quench and vibrations of the glass with PET-MAD, 6 runs (98 atoms): 900 to 1,981 s each on 4 vCPUs (AMD EPYC, Intel Xeon).", "r²SCAN relaxation of the glass in our DFT code, 6 runs (98 atoms): 135 to 507 s each on 16 vCPUs (AMD EPYC, Intel Xeon).", "levels of the glass in our DFT code, once with HSE06 and twice with dielectric-dependent PBE0, 6 runs (98 atoms): 205 to 414 s each on 16 vCPUs (AMD EPYC).", "melt and quench of the insulator on the channel with PET-MAD, 10 runs (233 atoms): 892 to 2,651 s each on 16 vCPUs (AMD EPYC, Intel Xeon).", "r²SCAN relaxation of the stack in our DFT code, 10 runs (233 atoms): 179 to 417 s each on 16 vCPUs (AMD EPYC, Intel Xeon)."]}